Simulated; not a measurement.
{"formula": "C17H18O3", "space_group": "Cc", "property": "relaxed structure and formation energy", "method": {"name": "r²SCAN+rVV10", "program": "dft", "known_error": "On molecular and organic crystals with hydrogen in our tests, none with a Hubbard U, it put 14 formation energies 0.1 eV per atom below their measured enthalpies, and made volumes 5% too small, on average. Its competing phases and elements may have used any of our builds. Put on one zero, their energies agreed within 0.13 meV per atom in nine of ten, but about one magnetic run in fifty ended in another state."}, "notes": ["The hull is built from a list of measured and predicted phases of these elements, in the same method. Most of those were relaxed by a learned potential and then loosely by DFT, which in a few left the potential's cell as it was.", "The formation energy leaves out zero-point energy, which matters with so much hydrogen.", "The cohesive energy is relative to free atoms, and not to free molecules.", "An organic compound can lie far above the hull and still keep, since its bonds change only over high barriers.", "The groups are judged by their atoms' distances, and leave out bonds to metals.", "A label such as C1 counts that element's sites, in the structure's order.", "The formation energy is relative to graphite, H₂ molecules and O₂ molecules.", "Our list of phases has no other structure of this formula, so none was compared.", "In a crystal of molecules, the gap in r²SCAN+rVV10 was typically 35 to 45% narrower than by G₀W₀ in our tests."], "structure": {"cell": {"a": 12.34, "b": 10.274, "c": 10.341, "beta": 93.17}, "sites": [["C", "4a", 0, 0.0202, 0], ["C", "4a", 0.011, 0.0988, 0.8919], ["C", "4a", 0.0629, 0.3117, 0.2225], ["C", "4a", 0.1035, 0.4697, 0.7721], ["C", "4a", 0.1557, 0.3083, 0.1329], ["C", "4a", 0.2009, 0.4774, 0.6895], ["C", "4a", 0.2349, 0.3482, 0.6302], ["C", "4a", 0.2629, 0.1164, 0.7015], ["C", "4a", 0.2704, 0.2482, 0.7331], ["C", "4a", 0.3026, 0.0222, 0.788], ["C", "4a", 0.318, 0.2834, 0.8535], ["C", "4a", 0.3322, 0.3705, 0.546], ["C", "4a", 0.3502, 0.0577, 0.9079], ["C", "4a", 0.3439, 0.2924, 0.4376], ["C", "4a", 0.3573, 0.1888, 0.9401], ["C", "4a", 0.412, 0.4635, 0.5769], ["C", "4a", 0.4328, 0.3069, 0.3617], ["H", "4a", -0.013, 0.3381, 0.1685], ["H", "4a", 0.0588, 0.0558, 0.524], ["H", "4a", 0.0522, 0.2173, 0.2687], ["H", "4a", 0.0319, 0.4381, 0.7125], ["H", "4a", 0.0799, 0.0872, 0.8321], ["H", "4a", 0.1173, 0.405, 0.8547], ["H", "4a", 0.1279, 0.3485, 0.4814], ["H", "4a", 0.1361, 0.2461, 0.0494], ["H", "4a", 0.2295, 0.2713, 0.1847], ["H", "4a", 0.2269, 0.0879, 0.608], ["H", "4a", 0.2681, 0.4819, 0.2505], ["H", "4a", 0.2971, 0.0795, 0.26], ["H", "4a", 0.2818, 0.2206, 0.4131], ["H", "4a", 0.3256, 0.3846, 0.8818], ["H", "4a", 0.3837, -0.0156, 0.9742], ["H", "4a", 0.3961, 0.2187, 0.0321], ["H", "4a", 0.406, 0.4746, 0.1609], ["H", "4a", 0.4409, 0.2449, 0.2777], ["O", "4a", 0.0843, 0.4041, 0.3238], ["O", "4a", 0.1459, 0.7068, 0.0568], ["O", "4a", 0.177, 0.435, 0.0846]], "relaxed_in": "r²SCAN+rVV10", "before_relaxation": {"source": "a measured one from the Crystallography Open Database", "space_group": "Cc", "cell": {"a": 12.911, "b": 10.541, "c": 10.302, "beta": 94.02}, "sites": [["C", "4a", 0, 0.0264, 0], ["C", "4a", 0.0104, 0.1052, 0.8945], ["C", "4a", 0.0676, 0.3284, 0.2079], ["C", "4a", 0.1154, 0.4619, 0.7612], ["C", "4a", 0.1571, 0.3183, 0.1246], ["C", "4a", 0.2081, 0.4739, 0.6819], ["C", "4a", 0.244, 0.3486, 0.6212], ["C", "4a", 0.2572, 0.1232, 0.7014], ["C", "4a", 0.2759, 0.2506, 0.7261], ["C", "4a", 0.2923, 0.032, 0.7907], ["C", "4a", 0.3297, 0.2836, 0.8416], ["C", "4a", 0.3385, 0.3708, 0.541], ["C", "4a", 0.3455, 0.0663, 0.9053], ["C", "4a", 0.3513, 0.2943, 0.4338], ["C", "4a", 0.3643, 0.1919, 0.9305], ["C", "4a", 0.4138, 0.4602, 0.5738], ["C", "4a", 0.4362, 0.3069, 0.3628], ["H", "4a", 0.0085, 0.357, 0.1581], ["H", "4a", 0.0405, 0.035, 0.5261], ["H", "4a", 0.0508, 0.242, 0.2501], ["H", "4a", 0.0551, 0.431, 0.7111], ["H", "4a", 0.0745, 0.088, 0.8601], ["H", "4a", 0.1332, 0.412, 0.8381], ["H", "4a", 0.1439, 0.348, 0.4831], ["H", "4a", 0.1463, 0.259, 0.0501], ["H", "4a", 0.2235, 0.279, 0.1811], ["H", "4a", 0.2245, 0.103, 0.6271], ["H", "4a", 0.2701, 0.486, 0.2441], ["H", "4a", 0.2765, 0.055, 0.2751], ["H", "4a", 0.3025, 0.221, 0.4141], ["H", "4a", 0.3405, 0.364, 0.8621], ["H", "4a", 0.3755, 0.01, 0.9651], ["H", "4a", 0.4015, 0.216, 0.0021], ["H", "4a", 0.4094, 0.491, 0.1501], ["H", "4a", 0.4445, 0.251, 0.2881], ["O", "4a", 0.0888, 0.4161, 0.3113], ["O", "4a", 0.1594, 0.7046, 0.0444], ["O", "4a", 0.1871, 0.4394, 0.0783]]}}, "values": {"formation_energy_eV_per_atom": -0.162, "energy_above_hull_meV_per_atom": 192, "cohesive_energy_eV_per_atom": 4.94, "band_gap_eV": 3.89, "gap_is_direct": true, "least_direct_gap_eV": 3.89, "density_g_per_cm3": 1.37, "volume_Å3_per_atom": 8.61, "magnetic_order": "none", "covalent_groups_of_non_metals_per_formula_unit": {"C17H18O3": 1}, "dimensions_of_bonding": 0, "is_polar": true, "nearest_neighbours_Å": {"H–O": 0.98, "C–H": 1.08, "C–C": 1.39, "C–O": 1.42}, "neighbours": {"C1, C2, C8, C10, C11, C13, C14, C15, C16 and C17": "1 H at 1.08 to 1.09 Å and 2 C at 1.39 to 1.40 Å (C–C–C 119 to 121°)", "C3, C4 and C5": "2 H at 1.09 to 1.10 Å (109 to 110° apart), 1 O at 1.42 to 1.43 Å and 1 C at 1.51 Å (O–C–C 108 to 111°)", "C6": "1 H at 1.10 Å, 1 O at 1.43 Å and 2 C at 1.51 and 1.53 Å", "C7": "1 O at 1.42 Å and 3 C (2 at 1.53 and 1 at 1.54 Å)", "C9 and C12": "3 C at 1.39 to 1.54 Å", "H1, H2, H3, H4, H5, H6, H8, H9, H10, H11, H12, H13, H14, H15, H16, H17 and H18": "1 C at 1.08 to 1.10 Å", "H7": "1 O at 0.98 Å, facing 1 O at 1.78 Å (O–H···O 163°)", "O1 and O3": "2 C at 1.42 to 1.43 Å (110 to 111° apart)", "O2": "1 H at 0.98 Å and 1 C at 1.42 Å"}, "lowest_mixture_of_other_formulas": [{"formula": "CH4", "space_group": "I-43m", "share_of_atoms": 0.395, "formation_energy_eV_per_atom": -0.258, "structure_is_from": "the Materials Project"}, {"formula": "C", "share_of_atoms": 0.368}, {"formula": "H2O", "space_group": "R-3", "share_of_atoms": 0.237, "formation_energy_eV_per_atom": -1.067, "structure_is_from": "the Materials Project"}], "energy_above_that_mixture_meV_per_atom": 192}, "measured": ["The calculation began from the structure of COD 2018044 (Hsiao et al., Acta Crystallographica C, 2011, doi:10.1107/S0108270111008419)."], "notes_on_the_results": {"notes": ["DFT reaches this structure both by itself and after a learned potential has taken the relaxation's first steps. No distortion of lower symmetry was looked for, except any that an order of spins or orbitals brings, so the crystal may be unstable against one.", "Its volume ends 6% smaller than in the measured structure from which it began. The calculation leaves out thermal and zero-point expansion.", "The strongest bonds, judged by their lengths, form separate C₁₇H₁₈O₃ groups, and the shortest contact between those is H–O at 1.78 Å. Between atoms other than H it is O–O at 2.73 Å.", "No moments survive from a start with parallel spins.", "The band gap is direct, at the zone-boundary point k = (1, 0, 0). The conduction bands are as low at the zone-boundary point k = (0.5, 0.5, 0), to within 0.01 eV. Here k is in the reciprocal axes of the conventional cell."]}, "run_times": {"relaxation_and_ground_state": ["The learned potential PET-MAD, first guess at the structure, which DFT may not use (76 atoms): 69 s on 4 vCPUs (AMD EPYC).", "r²SCAN+rVV10 single point, 2 runs (76 atoms, 18 k-points, spin-polarised): 30 to 35 s each on 16 vCPUs (Intel Xeon).", "r²SCAN+rVV10 relaxation, 4 runs (76 atoms): from 24 s (8 k-points, 10 steps) to 66 s (18 k-points, 13 steps) on 16 vCPUs (Intel Xeon), summing to 2.7 min.", "r²SCAN+rVV10 single point with band energies, 2 runs (76 atoms, 18 k-points): 57 s (bands at 39 k-points) and 75 s (bands at 59 k-points) on 16 vCPUs (Intel Xeon).", "Together these used 1.7 vCPU-hours."]}}